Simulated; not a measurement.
{"formula": "YRh2Ge2", "space_group": "I4/mmm", "property": "orbital make-up of the electronic states", "method": {"name": "r²SCAN, with Löwdin's projections of the states", "program": "our DFT code", "known_error": "In our tests on 61 crystals, our DFT code and VASP agreed within 0.05 eV on a centre and 1 point on a share nine times in ten, but another choice of orbitals often changes a share by 10 to 60% of itself, and typically moves a centre by 0.1 eV, or by 0.3 for an early metal's d and 0.7 for a metal's p."}, "notes": ["Our DFT code projects the states on free atoms' orbitals, made orthogonal by Löwdin's method, and our own script averages over energy, so counts and shares are approximate.", "A shell's centre is the mean energy of the middle 80% of its filled states, over all its element's atoms, and its marks are the means around their 10% and 90% points. Its count includes its share of the bonds, so a formally empty shell has one too.", "Energies are from the Fermi level, and states are counted down to −12 eV, or −17 for Y 4d, Ge 4s and Ge 4p. A shell may have gaps between its marks, so its centre is a mean and needn't be a level. Weight in a distant band can pull a mark far out, and the centre too.", "Densities of states are of both spins, and are converged to about 5%, except beside narrow peaks and in dips. Those at the Fermi level are averaged over about 0.1 eV, so beside a steep edge they take in its tail.", "The rest of the states lies in shells that aren't named, such as most elements' outer s, or in no orbital, as between the atoms. Most metals' empty p shells aren't projected on, so their neighbours' counts and shares take in part of that weight.", "The d shell of Y is wide enough to take in part of the neighbours' states, so its weight in the filled states and at the Fermi level can be too high."], "structure": {"cell": {"a": 4.109, "c": 10.304}, "sites": [["Y", "2a", 0, 0, 0], ["Rh", "4d", 0, 0.5, 0.25], ["Ge", "4e", 0, 0, 0.3779]], "relaxed_in": "r²SCAN", "starting_structure": "a measured one from the Crystallography Open Database"}, "values": {"filled_shells": {"Y 4d": {"electrons_per_atom": 2.0, "centre_eV": -2.85, "lower_mark_eV": -8.2, "upper_mark_eV": -0.4}, "Rh 4d": {"electrons_per_atom": 8.4, "centre_eV": -3.17, "lower_mark_eV": -5.3, "upper_mark_eV": -1.5}, "Ge 4s": {"electrons_per_atom": 1.3, "centre_eV": -9.74, "lower_mark_eV": -11.2, "upper_mark_eV": -5.0}, "Ge 4p": {"electrons_per_atom": 2.8, "centre_eV": -4.01, "lower_mark_eV": -6.5, "upper_mark_eV": -1.3}}, "states_at_the_fermi_level_per_eV_per_atom": 0.48, "mean_states_per_eV_per_atom_in_ranges_from_the_fermi_level": {"−1.5 to 0 eV": 0.44, "−0.3 to 0 eV": 0.37, "0 to 0.3 eV": 0.51, "0 to 1.5 eV": 0.51}, "shares_at_the_fermi_level_percent": {"Rh 4d": 42, "Y 4d": 30, "Ge 4p": 21, "Ge 4s": 2, "the rest": 6}, "states_at_the_fermi_level_per_eV_per_atom_of_its_element": {"Y 4d": 0.71, "Rh 4d": 0.5, "Ge 4s": 0.023, "Ge 4p": 0.25}}, "ground_state": {"method": "r²SCAN", "program": "our DFT code", "energy_above_hull_meV_per_atom": 0, "magnetic_order": "none"}, "notes_on_the_results": {"notes": ["Within 1.5 eV of the Fermi level the density of states, per eV and atom and averaged over about 0.1 eV, is highest (0.74) at −1.40 eV. Within 1.5 eV of the Fermi level it is lowest (0.32) at the upper end of that range."]}, "run_times": {"this_property": ["Our DFT code, r²SCAN single point with density of states (5 atoms, 9×9×9 k-mesh, 17×17×17 k-mesh for the density of states): 32 s on 4 vCPUs (AMD EPYC)."]}}